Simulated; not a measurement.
{"film": "amorphous In–Zn oxide (In:Zn = 1:5)", "defect": "a proton", "series": "Protons in whole cells of amorphous In–Ga–Zn oxides, from film to film", "method": "Plane-wave PAW DFT in our DFT code, at the one k-point (¼, ¼, ¼) and at the film's own fixed lattice. r²SCAN found the structures, with the middle of a smooth cutoff at 330 eV in the searches and then at 540 eV. HSE06, DD-PBE0 and HISS are single points at those structures, at 510 eV. DD-PBE0 has 1/ε∞ = 0.253 of exact exchange, by the film's calculated ε∞, and HISS is a double range-separated hybrid. An even number of electrons was relaxed without spin, and then tested for a lower magnetic state in r²SCAN, but not in the hybrids. \"HSE06, relaxed\" has each structure converged again in HSE06. The search alone was at the k-point (½, ½, ½). A site is named by the metals about its O in the perfect film. The proton was relaxed from three starts on every O, and from more on the lower ones, with no anneal of the film. The hydride was relaxed in holes throughout the cell, and again about the lowest. A minimum or a hop wasn't kept if its atoms that move over 0.5 Å are 20 or more, and form a chain across the cell, and so join their own images. A glass can relax for good when it's disturbed. So at low or limiting minima the defect was undone and the film relaxed, and any gain of over 0.05 eV was added back there, and at each minimum that is nearer to that film than to the first. That test can miss a gain, so a low site may still owe some of its depth to one. It can also find a gain that a form hadn't taken, which puts that form too high. At −1, H was also searched throughout the cell as a hydroxyl beside two electrons that metals trap, mostly by drawing two metals together as the O between them made way. That search was at (¼, ¼, ¼), and passed over any form whose undoing left the glass itself lower. Each such form has its own correction for images. It had no hops, so how fast it arises is unknown. Hops between those minima were then tried in rounds, the likeliest to carry the flow first, by nudged elastic bands or from guessed saddles, and each saddle was converged and relaxed down both sides. It gets the lesser of their gains, and lies no lower than either. A converged elastic band also joins its own ends, at its top, and a low one that failed to was run longer, with twice the images. A band can step over a narrow saddle or a gain, or pass through a minimum or a hop that spans the cell, and so may join its ends too low. The search paired only minima whose O lie within 3.5 Å in the perfect film, and tried at most two hops between two O. But the film can shift two O together, so a last stage also allowed pairs whose O lie further apart, and any hop that was guessed to be low. It tried those that were likely to lower the way across, in up to six rounds. The long-range barrier is the top of the lowest way that was found from a site to its own periodic image, over the cell's lowest site, without the zero-point energy. The diffusivity D is that of one defect in equilibrium on the whole periodic network, as the mean of three axes. The search aims at the lowest way in any direction, so D is often that of one channel, which repeats from cell to cell. Rates are from harmonic transition-state theory with quantum modes and no thermal expansion, times Skodje and Truhlar's tunnelling factor for a parabolic barrier. A prefactor is one saddle's rate divided by exp(−barrier/kT), so it includes the zero-point energy, which the barrier leaves out. Every method's rate has r²SCAN's prefactor, in which any other mode within 15 cm⁻¹ of zero counts as 15. The modes are the whole cell's, at the search's settings. A site's share of the time includes its vibrations' free energy, and a rate from the lowest site counts only for that site's share. Only the sites and saddles that matter most were converged at 540 eV, and have their own hybrids and modes. The rest keep the search's energies, moved as those moved on average, though a hybrid can reorder them by a few tenths of an eV. A linear fit of ours, of the hybrids' energies to interatomic distances, then picked any further minima of charge +1 that a hybrid might put under the lowest, and up to three of those were converged too. One was passed over if it lay in another relaxed film, or if its own or a neighbour's undoing showed a gain in r²SCAN, or by that fit one of over half its depth in a hybrid. No value is the fit's. It also picked saddles to converge, where their assumed heights made a hybrid's way across seem too low or too high. A step's free energy is never taken as lower than that of either end. Where unconverged minima more than halved D in that way, the weightiest were converged too. A missed hop would make D too low, and a missed deeper site too high. A real film also has rarer and deeper sites than one cell, and other defects that trap, so fewer defects should move more slowly there. A formation energy has the Fermi level at the same method's conduction edge, with the atoms at rest, counts O from ½O₂ and H from ½H₂, and has Kumagai and Oba's correction for a charge's images, as the mean over the cell's converged structures at that charge. The level is the Fermi level at which the lowest forms that were found at the two charges tie, wherever they lie in the cell. It's counted from that edge, so one in the gap is negative. D at the edge is for the Fermi level at the conduction edge, if the proton freely becomes the cell's lowest hydride or, where that was searched, its lowest hydroxyl beside two trapped electrons, which are assumed not to move. It counts H's own three modes in each. A hydride can in fact hop, which may raise it by several decades where the (+1/−1) level is in the gap, while a lower form at −1 would lower it. In, Ga and Zn count as bonded to O within 2.65, 2.35 and 2.5 Å, and to H within 2.45, 2.2 and 2.25. A bond to O is broken or made if it passes that by 0.15 Å on both sides.", "film's_making": "The film is modelled by 6 cubic, periodic and stoichiometric cells of 150 atoms, with no surface and no hydrogen of their own. A learned potential cooled each from a melt, at 30 K/ps from 1,900 to 700 K, at no pressure. Most compositions were cooled more slowly, but those like this one then tend to crystallise. 2 more of this film's cells were dropped for beginning to crystallise. r²SCAN relaxed the cells to zero pressure, though a cube keeps a shear stress of about 1 GPa, and aged them: it put a vacancy (neutral, and +2) or a proton at each O, or a hydride beside each metal atom, relaxed, undid that and relaxed again, and kept any form that was over 0.04 eV lower with no O–O or metal–metal bond. A wider search can still find lower ones. A sputtered or ALD film isn't made so, and its structure may differ.", "known_errors": "In six cells of different compositions, r²SCAN's search went on with more starts at every O and about 70% more hops, but within its limits on which minima it pairs. That moved the barrier by at most 0.04 eV (3%), and D at 300 °C by at most 0.4 of a decade. An anneal by a learned potential, of 32 ps at up to 900 K, then led to a deeper site in two, by 0.12 and 0.18 eV (9 and 15% of the barrier, and about a decade in D), or in all six, by up to 0.5, if changes that span the cell count. In 14 cells the lowest site and the two weightiest saddles were converged again in a cell eight times as large, in r²SCAN at the lower cutoff and with no new search. The heights of 27 saddles moved by 0.12 eV (root mean square; 9% of the mean barrier), and by up to 0.3, while 1 didn't converge. None of those cells was of lowered density. Some of a site's depth in a hybrid may be a gain of the film's that r²SCAN lacks. The remaining tests were of single hops in such films. At the full cutoff and with opposite finite differences, 12 hops' r²SCAN prefactors moved by 0.08 of a decade (root mean square; 20%), but the harmonic approximation itself wasn't tested. At the same structures, 31 r²SCAN barriers differed in VASP by 0.05 eV (root mean square; 6%). Against the RPA at the same structures, 36 barriers of defects with H were on average 12% lower in r²SCAN, and 7 to 8% in HSE06 and DD-PBE0, while HISS's scattered by 12%. For 24 of bare vacancies, the root mean square difference was 5% in HSE06 and DD-PBE0, 10% in r²SCAN and 14% in HISS.", "lab_check": "For H⁺ in crystalline In₂O₃, HSE06's diffusivity at 450 °C was 6 times the measured one, within our bar of 30 times, but its activation energy was 44% (0.21 eV) too high, which misses our bar of 25%. In amorphous InGaZnO₄, HSE06's diffusivity (a geometric mean of eight cells) was off from four measured ones by a factor of 12 (from the logarithms' root mean square), within the bar of 30, being about 12 times too low at 100 °C and 19 times too high at 400. Its activation energy was 54% (0.44 eV) over the slope through those four, which misses the bar of 25%, and the other methods' were 46 to 68% over. The search was widened after the first comparison, in which HSE06 had a factor of 14 and 61%. The four are from one study, by way of a later paper's figure, of films rich in H whose ratio we took to be 1:1:1, and don't lie on one line: deuterium's slope up to 200 °C is 0.89 eV, and H's from 300 °C is 1.29. In crystalline ZnO, where we set no bar as measured slopes disagree, HSE06's diffusivity at 300 °C was about 85 times two measured ones, which traps may lower. Models of films' anneals and transistors' drift that were built on like calculations have missed their tests against measurements.", "cell": {"name": "cell 3", "atoms": "In12 Zn60 O78", "side_Å": 12.24, "film's_density_g/cm³": 5.92, "defects_per_cm³": "5e+20"}, "search": "361 relaxations and 371 tried hops (11 of them in the last stage) gave 350 minima and 313 saddles that were kept. Of those, 8 sites and 20 tops were converged at 540 eV and kept, which in r²SCAN at 300 °C have 96% of the defect's time and 42% of the resistance. The main ones are given.", "lowest_sites": [{"site": "O 104 (Zn4)", "hydrogen": [{"nearest_O_Å": 0.982, "next_O_Å": 1.87, "between_those_O_Å": 2.83, "nearest_O's_metals": "Zn at 2.02 Å (4 O), Zn at 2.03 Å (4 O), Zn at 2.06 Å (4 O)", "Bader_charge_e": 0.59}], "film's_change": {"furthest_move": "Zn by 0.38 Å"}, "over_the_lowest_eV": {"r²SCAN": 0.0, "HSE06": 0.02, "DD-PBE0": 0.02, "HISS": 0.07, "HSE06, relaxed": 0.02}, "share_of_the_defect's_time_in_r²SCAN": {"100 °C": "48%", "400 °C": "16%"}}, {"site": "O 126 (Zn4)", "hydrogen": [{"nearest_O_Å": 1.01, "next_O_Å": 1.63, "between_those_O_Å": 2.63, "nearest_O's_metals": "Zn at 1.95 Å (4 O), Zn at 2.07 Å (4 O), Zn at 2.17 Å (4 O)", "Bader_charge_e": 0.62}], "film's_change": {"furthest_move": "Zn by 1.01 Å", "move_over_0.5_Å": "6 Zn and 2 O", "bonds_broken": "6 Zn–O", "bonds_made": "4 Zn–O"}, "over_the_lowest_eV": {"r²SCAN": 0.04, "HSE06": 0.0, "DD-PBE0": 0.0, "HISS": 0.0, "HSE06, relaxed": 0.0}, "share_of_the_defect's_time_in_r²SCAN": {"100 °C": "12%", "400 °C": "5%"}, "notes": ["This site came from another search of the cell, and was added once this one had ended. No hop from it or form at −1 about it was tried here, so the long-range barrier and D hold only once it's in equilibrium with the other sites. The lowest way out of it that a search at a single site found was 0.75 eV high in r²SCAN."]}, {"site": "O 126 (Zn4)", "hydrogen": [{"nearest_O_Å": 0.971, "next_O_Å": 2.23, "between_those_O_Å": 3.05, "nearest_O's_metals": "Zn at 2.05 Å (4 O), Zn at 2.06 Å (4 O), Zn at 2.15 Å (5 O)", "Bader_charge_e": 0.58}], "film's_change": {"furthest_move": "Zn by 1.25 Å", "move_over_0.5_Å": "5 Zn and 4 O", "bonds_broken": "6 Zn–O", "bonds_made": "5 Zn–O"}, "over_the_lowest_eV": {"r²SCAN": 0.09, "HSE06": 0.16, "DD-PBE0": 0.15, "HISS": 0.25, "HSE06, relaxed": 0.16}, "share_of_the_defect's_time_in_r²SCAN": {"100 °C": "33%", "400 °C": "39%"}}], "lowest_way_across_in_r²SCAN": {"steps": 15, "sites": "O 125 (Zn4), O 96 (Zn4), O 137 (Zn4), O 129 (InZn3), O 104 (Zn4), O 108 (Zn4), O 120 (InZn4), O 125 (Zn4)"}, "limiting_steps": [{"step": "the proton turns on its O", "top": "a saddle", "sites": ["Zn4"], "H_moves_Å": 2.58, "film's_change": {"furthest_move": "O by 1.18 Å", "move_over_0.5_Å": "3 O and 4 Zn", "bonds_broken": "6 Zn–O", "bonds_made": "4 Zn–O"}, "hydrogen": [{"nearest_O_Å": 0.969, "next_O_Å": 2.18, "between_those_O_Å": 3.04, "nearest_O's_metals": "Zn at 1.96 Å (4 O), Zn at 1.98 Å (3 O)", "Bader_charge_e": 0.55}], "atoms_within_3.5_Å_of_the_moving_H_xyz": "H 0.00 0.00 0.00; O 0.66 0.47 -0.52; O -1.86 0.09 1.13; Zn -0.41 -1.08 1.86; Zn -0.12 2.27 -0.22; Zn 0.54 -0.33 -2.31; O 0.98 -2.35 1.36; O -0.03 2.48 1.63; O 0.78 -0.09 3.06; O 1.72 -1.89 -1.91; Zn 1.52 1.56 2.37; Zn -1.61 1.63 2.41; Zn 2.91 1.63 -0.09; Zn 1.38 -3.03 -0.40; O -0.96 -1.40 -2.90; Zn 2.30 -1.20 2.18; O 3.13 0.32 1.31; O -0.91 2.67 -1.91", "imaginary_wavenumber_cm⁻¹": 199, "over_the_lowest_site_eV": {"r²SCAN": 1.23, "HSE06": 1.28, "DD-PBE0": 1.28, "HISS": 1.36, "HSE06, relaxed": 1.28}, "prefactor_from_r²SCAN's_lowest_site_THz": {"100 °C": 320.0, "200 °C": 300.0, "300 °C": 290.0, "400 °C": 280.0}, "share_of_the_network's_resistance_in_r²SCAN": {"100 °C": "17%", "400 °C": "7%"}}, {"step": "the film rearranges about the defect", "top": "a saddle", "sites": ["Zn4"], "H_moves_Å": 0.23, "film's_change": {"furthest_move": "Zn by 1.60 Å", "move_over_0.5_Å": "1 Zn", "bonds_broken": "2 Zn–O", "bonds_made": "2 Zn–O"}, "hydrogen": [{"nearest_O_Å": 1.026, "next_O_Å": 1.55, "between_those_O_Å": 2.51, "nearest_O's_metals": "Zn at 2.03 Å (4 O), Zn at 2.05 Å (4 O), Zn at 2.07 Å (4 O)", "Bader_charge_e": 0.6}], "atoms_within_3.5_Å_of_the_moving_H_xyz": "H 0.00 0.00 0.00; O 0.47 0.91 -0.07; O -0.67 -1.27 -0.60; Zn 0.70 0.29 -1.99; Zn -0.96 1.64 1.23; Zn 1.82 0.43 1.39; Zn 1.15 -2.10 -0.52; O -0.06 0.56 2.58; O 1.83 -1.46 1.28; In -2.34 -0.07 -1.39; O -2.70 0.78 0.63; O 2.03 -1.06 -1.97; Zn -1.29 -2.97 0.28; Zn 0.68 -2.17 2.64", "imaginary_wavenumber_cm⁻¹": 42, "over_the_lowest_site_eV": {"r²SCAN": 1.13, "HSE06": 1.16, "DD-PBE0": 1.16, "HISS": 1.27, "HSE06, relaxed": 1.16}, "prefactor_from_r²SCAN's_lowest_site_THz": {"100 °C": 9.7, "200 °C": 8.3, "300 °C": 7.5, "400 °C": 6.9}, "share_of_the_network's_resistance_in_r²SCAN": {"100 °C": "13%", "400 °C": "4%"}}, {"step": "the proton turns on its O", "top": "a saddle", "sites": ["Zn4"], "H_moves_Å": 2.53, "film's_change": {"furthest_move": "O by 0.57 Å", "move_over_0.5_Å": "1 O"}, "hydrogen": [{"nearest_O_Å": 0.977, "next_O_Å": 1.9, "between_those_O_Å": 2.72, "nearest_O's_metals": "Zn at 2.05 Å (4 O), Zn at 2.08 Å (4 O), Zn at 2.21 Å (4 O), Zn at 2.28 Å (5 O)", "Bader_charge_e": 0.58}], "atoms_within_3.5_Å_of_the_moving_H_xyz": "H 0.00 0.00 0.00; O -0.79 -0.56 0.17; O 1.14 0.52 -1.43; Zn 0.84 -1.51 -0.97; Zn -1.80 1.25 0.40; Zn 1.25 2.16 -0.19; O -0.67 2.53 -0.50; Zn -1.01 -0.89 2.41; O 0.91 -0.53 2.58; O 1.96 -2.02 0.54; O -1.30 1.10 2.38; Zn -2.05 -2.16 0.05; Zn 2.59 -0.12 1.56; In -0.39 1.75 -2.60; O 1.88 1.98 1.60; Zn 0.53 1.48 2.94; Zn 3.02 -0.11 -1.65; O 0.30 -2.20 -2.67", "imaginary_wavenumber_cm⁻¹": 316, "over_the_lowest_site_eV": {"r²SCAN": 1.2, "HSE06": 1.28, "DD-PBE0": 1.28, "HISS": 1.35, "HSE06, relaxed": 1.28}, "prefactor_from_r²SCAN's_lowest_site_THz": {"100 °C": 210.0, "200 °C": 200.0, "300 °C": 190.0, "400 °C": 190.0}, "share_of_the_network's_resistance_in_r²SCAN": {"100 °C": "9%", "400 °C": "1%"}, "sets_the_barrier_in": ["r²SCAN"]}, {"step": "the proton turns on its O", "top": "a saddle", "sites": ["InZn4"], "H_moves_Å": 1.85, "film's_change": {"furthest_move": "Zn by 0.50 Å", "bonds_broken": "1 Zn–O"}, "hydrogen": [{"nearest_O_Å": 0.972, "next_O_Å": 2.26, "between_those_O_Å": 3.03, "nearest_O's_metals": "Zn at 2.07 Å (4 O), Zn at 2.14 Å (4 O), In at 2.38 Å (5 O)", "Bader_charge_e": 0.55}], "atoms_within_3.5_Å_of_the_moving_H_xyz": "H 0.00 0.00 0.00; O 0.66 0.71 -0.04; Zn 0.10 -1.80 1.09; O -0.20 -2.08 -0.86; O -1.28 -0.70 1.82; In -1.09 1.97 -1.06; Zn 2.52 -0.20 -0.01; Zn 0.65 2.24 1.46; O -1.24 2.55 1.06; O -0.43 1.06 -2.81; Zn -2.11 1.08 2.04; In -0.26 -1.06 -3.08; O -2.98 1.02 -1.00; O 1.56 -2.07 2.29", "imaginary_wavenumber_cm⁻¹": 265, "over_the_lowest_site_eV": {"r²SCAN": 1.2, "HSE06": 1.26, "DD-PBE0": 1.26, "HISS": 1.36, "HSE06, relaxed": 1.26}, "prefactor_from_r²SCAN's_lowest_site_THz": {"100 °C": 120.0, "200 °C": 110.0, "300 °C": 110.0, "400 °C": 110.0}, "share_of_the_network's_resistance_in_r²SCAN": {"100 °C": "2%", "400 °C": "1%"}, "sets_the_barrier_in": ["HSE06", "HSE06, relaxed"]}, {"step": "the proton moves to another O", "top": "a saddle", "sites": ["Zn4", "Zn4"], "H_moves_Å": 2.25, "film's_change": {"furthest_move": "Zn by 0.77 Å", "move_over_0.5_Å": "1 Zn and 1 O", "bonds_broken": "1 Zn–O"}, "hydrogen": [{"nearest_O_Å": 1.239, "next_O_Å": 1.25, "between_those_O_Å": 2.47, "nearest_O's_metals": "Zn at 1.99 Å (4 O), Zn at 1.99 Å (4 O), Zn at 2.05 Å (4 O)", "Bader_charge_e": 0.61}], "atoms_within_3.5_Å_of_the_moving_H_xyz": "H 0.00 0.00 0.00; O 0.31 -1.03 0.62; O -0.60 0.95 -0.54; Zn -0.95 -1.83 -0.69; Zn -0.65 -0.50 2.29; Zn 0.52 2.45 0.17; Zn -2.49 0.64 0.10; O 2.13 1.49 0.87; O -0.23 -1.43 -2.46; Zn 2.25 -1.68 0.79; O -2.00 0.88 1.96; Zn 2.95 0.81 -0.76; O -2.86 -1.34 -0.18; Zn -1.45 1.86 -2.11; O 2.91 -1.15 -1.02", "imaginary_wavenumber_cm⁻¹": 1130, "over_the_lowest_site_eV": {"r²SCAN": 1.17, "HSE06": 1.26, "DD-PBE0": 1.26, "HISS": 1.41, "HSE06, relaxed": 1.25}, "prefactor_from_r²SCAN's_lowest_site_THz": {"100 °C": 5000.0, "200 °C": 1500.0, "300 °C": 780.0, "400 °C": 500.0}, "share_of_the_network's_resistance_in_r²SCAN": {"100 °C": "0%", "400 °C": "0%"}, "sets_the_barrier_in": ["DD-PBE0", "HISS"]}], "long-range_barrier_eV": {"r²SCAN": 1.2, "HSE06": 1.26, "DD-PBE0": 1.26, "HISS": 1.41, "HSE06, relaxed": 1.26}, "its_range_across_methods": {"eV": 0.21, "percent_of_their_mean": 17}, "that_barrier_plus_the_lowest_site's_formation_energy_eV": {"r²SCAN": -0.09, "HSE06": 0.12, "DD-PBE0": 0.43, "HISS": 0.49, "HSE06, relaxed": 0.13}, "level_(+1/−1)_between_the_lowest_forms,_with_H⁻_alone_at_−1,_from_the_conduction_edge_eV": {"r²SCAN": 0.9, "HSE06": 0.69, "DD-PBE0": 0.37, "HISS": 0.29, "HSE06, relaxed": 0.66}, "that_level_with_the_lower_of_H⁻_and_a_hydroxyl_beside_two_trapped_electrons_eV": {"r²SCAN": 0.68, "HSE06": 0.49, "DD-PBE0": 0.17, "HISS": 0.2, "HSE06, relaxed": 0.46}, "methods_agree_on_that_one's_sign": true, "note_on_it": "In r²SCAN it rests on a shallow trap, whose electrons the band may take in a larger cell.", "diffusivity": {"100 °C": {"log10_of_D_in_cm²/s": {"r²SCAN": -16.2, "HSE06": -16.8, "DD-PBE0": -16.9, "HISS": -18.2, "HSE06, relaxed": -16.8}, "range_in_decades": 2.0, "log10_of_D_at_the_edge": "the same", "proton's_over_deuteron's_in_r²SCAN": 1.8}, "200 °C": {"log10_of_D_in_cm²/s": {"r²SCAN": -13.0, "HSE06": -13.4, "DD-PBE0": -13.5, "HISS": -14.4, "HSE06, relaxed": -13.4}, "range_in_decades": 1.4, "log10_of_D_at_the_edge": "the same", "proton's_over_deuteron's_in_r²SCAN": 1.7}, "300 °C": {"log10_of_D_in_cm²/s": {"r²SCAN": -11.0, "HSE06": -11.3, "DD-PBE0": -11.4, "HISS": -12.0, "HSE06, relaxed": -11.3}, "range_in_decades": 1.0, "log10_of_D_at_the_edge": "the same", "proton's_over_deuteron's_in_r²SCAN": 1.6}, "400 °C": {"log10_of_D_in_cm²/s": {"r²SCAN": -9.6, "HSE06": -9.8, "DD-PBE0": -9.9, "HISS": -10.4, "HSE06, relaxed": -9.8}, "range_in_decades": 0.7, "log10_of_D_at_the_edge": "the same", "proton's_over_deuteron's_in_r²SCAN": 1.5}}, "Arrhenius_fit_of_D": {"activation_energy_eV": {"r²SCAN": 1.09, "HSE06": 1.16, "DD-PBE0": 1.17, "HISS": 1.31, "HSE06, relaxed": 1.16}, "log10_of_D0_in_cm²/s": {"r²SCAN": -1.4, "HSE06": -1.1, "DD-PBE0": -1.1, "HISS": -0.6, "HSE06, relaxed": -1.1}}, "notes": ["The defect was undone at 81 minima of charge +1, and the film gained under 0.05 eV at each, in r²SCAN."], "run_times": ["rough r²SCAN relaxations of a search, in our DFT code, 77 runs (150 atoms): 29 to 435 s each on 4 vCPUs (AMD EPYC, Intel Xeon).", "rough r²SCAN searches for saddles, from guesses or nudged elastic bands, with their descents, in our DFT code, 180 runs (151 atoms): 61 to 3,356 s each on 4 vCPUs (AMD EPYC, Intel Xeon).", "rough r²SCAN searches for saddles, from guesses or nudged elastic bands, with their descents, in our DFT code, 11 runs (151 atoms): 82 to 462 s each on 8 vCPUs (AMD EPYC, Intel Xeon).", "rough r²SCAN relaxations of a search, in our DFT code, 10 runs (150 atoms): 23 to 184 s each on 8 vCPUs (AMD EPYC, Intel Xeon).", "r²SCAN relaxation and single point, in our DFT code, 7 runs (151 atoms): 139 to 283 s each on 8 vCPUs (AMD EPYC, Intel Xeon).", "single points in HSE06, DD-PBE0, HISS, with the search for lower states, in our DFT code, 30 runs (150 to 151 atoms): 35 to 69 s each on one H100.", "HSE06 relaxation and single point, in our DFT code, 8 runs (151 atoms): 21 to 31 s each on one H100.", "the whole cell's rough r²SCAN force constants, by finite differences, in our DFT code, 28 runs (151 atoms): 101 to 153 s each on one H100.", "r²SCAN saddle search and single point, in our DFT code, 20 runs (151 atoms): 152 to 523 s each on 8 vCPUs (AMD EPYC, Intel Xeon).", "HSE06 saddle search and single point, in our DFT code, 20 runs (151 atoms): 22 to 66 s each on one H100.", "the molecule H₂ in each method, in our DFT code (2 atoms): 64 s on one H200.", "r²SCAN relaxation and single point, in our DFT code, 3 runs (150 to 151 atoms): 13 to 15 s each on one H100."]}